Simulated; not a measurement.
{"formula": "La2Ag2In3", "space_group": "C2/m", "property": "plasma frequency and Fermi velocity", "method": {"name": "r²SCAN", "program": "The DFT code and BoltzTraP2 26.3.1", "known_error": "In our tests on 28 metals, its plasma frequencies missed the measured ones by 13% in the median and were mostly too high, most of all in the magnets Fe and FeSn, at 1.7 and 2.6 times the measured."}, "notes": ["BoltzTraP2 interpolated the bands from 2360 irreducible k-points. The sums over the Fermi surface are at 300 K, without spin–orbit coupling. The plasma frequency is Drude's, unscreened. All electrons are taken to have one mean free path λ, which isn't calculated. Correlations that make electrons heavier are left out."], "values": {"plasma_frequency_eV": 3.4, "rms_fermi_velocity_1e5_m_per_s": 4.33, "resistivity_times_mean_free_path_1e-16_ohm_m2": 19.6, "lowest_plasma_frequency_eV": 3.06, "highest_plasma_frequency_eV": 3.81, "resistivity_times_mean_free_path_along_best_axis_1e-16_ohm_m2": 16.6, "resistivity_times_mean_free_path_along_worst_axis_1e-16_ohm_m2": 23.8}, "structure": {"cell": {"a": 11.242, "b": 4.755, "c": 7.305, "beta": 112.85}, "sites": [["La", "4i", 0.3469, 0, 0.2185], ["Ag", "4i", 0.3547, 0, 0.761], ["In", "2a", 0, 0, 0], ["In", "4i", 0.1066, 0, 0.4364]], "relaxed_in": "r²SCAN", "starting_structure": "a calculated one from the Alexandria database"}, "ground_state": {"method": "r²SCAN", "program": "dft", "energy_above_hull_meV_per_atom": 75, "magnetic_order": "none"}, "notes_on_the_results": {"notes": ["The plasma frequency is 3.81 eV at 8° from a, 3.29 at 8° from the normal to the ab plane and 3.06 along b, with a root mean square of 3.40. On their own k-mesh, these sums have 0.61 states per eV and atom at the Fermi level.", "The resistivity times λ is 16.6 × 10⁻¹⁶ Ω m² at 3° from a, 19.6 at 3° from the normal to the ab plane and 23.8 along b, with a harmonic mean of 19.6."]}, "run_times": {"this_property": ["r²SCAN single point with band energies, 8 runs (7 atoms, 288 k-points): from 11 s (bands at 326 k-points) to 31 s (bands at 134 k-points) on 16 vCPUs, summing to 2.7 min.", "BoltzTraP2, band interpolation and Boltzmann transport, 4 runs (7 atoms, 5 bands): from 4 s (134 irreducible k-points) to 23 s (2,360 irreducible k-points) on 4 vCPUs (Intel Xeon), summing to 38 s.", "Together these used 45 vCPU-minutes."]}}